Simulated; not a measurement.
{"formula": "NaTl2MoF6", "space_group": "Fm-3m", "property": "lattice thermal conductivity", "of": {"temperature_K": 300}, "method": {"name": "the phonons' Boltzmann equation with three-phonon, four-phonon and isotope scattering but none by spins, and wave-like tunnelling between branches, on forces from r²SCAN+U", "program": "The DFT code, phono3py 4.13 and FourPhonon 1.3, with our own scripts for the force constants", "known_error": "In our tests near 300 K, some in PBEsol, crystals that were too anharmonic for this method or had imaginary modes came out at 0.3 to 4 times the measured value."}, "notes": ["The forces are those of the ferromagnetic state that was calculated, at 0 K. Heat that the spins carry is left out, and so is their scattering of phonons. That scattering would lower the lattice's part, above all where the spins are disordered. In our test at 300 K, MnF₂, MnO and MnTe, and NiO and Fe₂O₃ with a U, came out at 0.7 to 1.4 times their measured conductivities, but Cr₂O₃ at 3.4 times.", "Wavevectors q are in the reciprocal axes of the conventional cell.", "The vibrations are calculated without spin–orbit coupling, which can shift them with such heavy atoms.", "The remaining notes are on the crystal's structure and ground state.", "The gap in r²SCAN+U may be too narrow, but a U on Mo or W can also open a gap in a crystal that is really a metal.", "r²SCAN+U can choose the wrong magnetic order, or give one to a crystal that really has none."], "caution": "Some of these results are doubtful; see the notes after them.", "values": {"conductivity_W_per_m_K": null}, "structure": {"cell": {"a": 8.615}, "sites": [["Na", "4a", 0, 0, 0], ["Tl", "8c", 0.25, 0.25, 0.25], ["Mo", "4b", 0.5, 0.5, 0.5], ["F", "24e", 0.2605, 0, 0]], "relaxed_in": "r²SCAN+U (U = 2.7 eV on Mo)", "starting_structure": "a measured one from the Crystallography Open Database"}, "ground_state": {"method": "r²SCAN+U", "program": "dft", "energy_above_hull_meV_per_atom": 0, "magnetic_order": "ferromagnetic", "kind_of_order_is_decided_in_this_method": false}, "notes_on_the_results": {"notes": ["The conductivity isn't settled, since at 300 K the calculated widths of its phonons are on average 48.9% of their frequencies, counting none as over 100%, and we trust this perturbation theory only up to 8%. Without four-phonon scattering, whose calculated rates are unsure once they are so high, the mean width would be 10.3%. The fitted force constants give no imaginary phonon.", "The solution itself came to 0.53 W/(m K), as a mean over directions. That and the figures below may be far off, and count as no values. In our tests, crystals that were too anharmonic mostly came out at 0.4 to 0.9 times their measured conductivities, but CuI at 4 times. The force constants were fitted to the forces in 52 randomly displaced supercells, with Born charges found by perturbation theory with PBEsol+U, on the crystal as relaxed in that, with a U of 4.38 eV on Mo.", "The heat capacity is 2.34 MJ/(m³ K). In displacements as large as classical thermal motion's, the cubic forces are 22% of the harmonic ones. The strongest bonds set that figure, which says little of a loosely held atom. Over all the modes, most of which carry little heat, the phonons' widths are on average 48.9% of their frequencies, and would be 10.3% without four-phonon scattering. Four-phonon collisions make 58% of the scattering of those that carry the heat.", "Half of the heat is carried by phonons below 172 cm⁻¹, and nine tenths below 258, in a spectrum that reaches 528 and whose widest gap runs from 279 to 444. Half is carried by free paths of over 0.26 nm, in modes that hold 9.0% of the heat capacity. Half is carried by phonons that are faster than 1.5 km/s, and half by those that live longer than 0.20 ps. These medians follow whichever modes still carry the heat, so more scattering can raise them.", "By frequency, in steps of 50 cm⁻¹ from zero, the shares of the heat are 22, 13, 9, 15, 25, 11, 0, 0, 0 and 4%, with 1% above 500. By branch, counted from the lowest at each wavevector, the first 6 carry 7, 8, 1, 1, 2 and 2%, and the other 24 together 79%.", "These are the 8 modes with the largest shares of the heat on this mesh of 729 wavevectors, each with its number of equivalent wavevectors, its frequency, speed and lifetime, and their joint share: branch 1 at q = (1/9, 1/9, 1/9), ×8, 14 cm⁻¹, 1.6 km/s, 3.0 ps, 3.7%; branch 2 at q = (1/9, 1/9, 1/9), ×8, 14 cm⁻¹, 1.6 km/s, 3.0 ps, 3.7%; branch 2 at q = (2/9, 0, 0), ×6, 13 cm⁻¹, 1.4 km/s, 3.8 ps, 2.2%; branch 1 at q = (2/9, 0, 0), ×6, 13 cm⁻¹, 1.4 km/s, 3.8 ps, 2.2%; branch 22 at q = (5/9, 1/3, 1/9), ×48, 231 cm⁻¹, 2.2 km/s, 0.28 ps, 2.0%; branch 21 at q = (5/9, 1/3, 1/9), ×48, 210 cm⁻¹, 1.7 km/s, 0.23 ps, 1.0%; branch 21 at q = (4/9, 2/9, 0), ×24, 216 cm⁻¹, 2.5 km/s, 0.20 ps, 1.0%; branch 21 at q = (1/3, 1/9, 1/9), ×24, 226 cm⁻¹, 2.3 km/s, 0.24 ps, 1.0%. The modes nearest Γ also stand for the longer waves that the mesh misses, so their shares, and those of the lowest frequencies, depend on the mesh. The four-phonon rates are sampled at random, so the lifetime and share of a mode that is scattered mostly that way can be far off.", "It would be 67% higher without four-phonon scattering, the same with one isotope of each element, and the same by relaxation times. Tunnelling between modes gives 78% of it, or 0.42 W/(m K), which is left out of the shares of the heat above. In grains of 100 nm, whose walls scatter every phonon, it is 0.53 W/(m K), or 100% as much. That includes 0.42 W/(m K) of tunnelling, which was calculated again with the walls' scattering added to the modes' widths. Of the heat in those grains, tunnelling aside, half is carried below 173 cm⁻¹ and nine tenths below 258, and the lowest three branches carry 16%. Tunnelling isn't calculated again for the mean values without four-phonon scattering and with one isotope of each element, but is held at 0.42 W/(m K).", "By the fitted force constants, the lowest optical mode at Γ is 24 cm⁻¹, with 100% of its kinetic energy on F; and the lowest mode of the waves that double the cell, at X, is 25 cm⁻¹, moving the atoms mostly across the wavevector, with 97% of its kinetic energy on Tl. Under 40 cm⁻¹ the fit can be off by tens of cm⁻¹, and can hide a weak instability. A mode can be low because its atoms are heavy, so these shares needn't show which atom is held most loosely.", "At 300 K its phonons are strongly damped. Heat then also shifts their frequencies, which is left out, and can change the value by a third or more.", "In its harmonic spectrum, by frozen waves, a mode at Γ or on the zone's boundary is too soft, beside the calculation's noise, to be sure of its frequency or that it's real.", "The remaining notes are on the crystal's structure and ground state.", "The magnetic order is undecided, since the lowest states are too close to rank with confidence."]}, "run_times": {"this_property": ["Drawing of randomly displaced supercells: 1 s on 4 vCPUs (AMD EPYC).", "r²SCAN+U single point, 40 runs (spin-polarised): from 10 s (50 atoms, 4 k-points) to 20 s (50 atoms, 2×2×2 k-mesh) on 16 vCPUs (AMD EPYC), summing to 8.9 min.", "r²SCAN+U single point, 16 runs (spin-polarised): from 28 s (30 atoms, 2×2×2 k-mesh) to 34 s (40 atoms, 4 k-points) on 4 vCPUs (AMD EPYC), summing to 8.2 min.", "PBEsol+U single point (10 atoms, 4×4×4 k-mesh, spin-polarised): 5 s on 4 vCPUs (AMD EPYC).", "PBEsol+U relaxation, 2 runs (10 atoms, spin-polarised): 10 s (4×4×4 k-mesh, 6 steps) and 10 s (6×6×6 k-mesh, 2 steps) on 4 vCPUs (AMD EPYC).", "PBEsol+U single point with band energies, 3 runs (10 atoms, 6×6×6 k-mesh, spin-polarised): from 8 s to 10 s (both of those: bands at 11 k-points) on 4 vCPUs (AMD EPYC), summing to 28 s.", "PBEsol+U DFPT permittivity and Born charges with their ground state (10 atoms, 5×5×5 k-mesh, further k-points of its own for the field's response, spin-polarised): 15 s on 16 vCPUs (AMD EPYC).", "phono3py and FourPhonon, phonon Boltzmann transport with three-phonon scattering and randomly sampled four-phonon processes, after a fit of force constants to given forces (10 atoms, 729 three-phonon q-points): 49 s on 16 vCPUs (AMD EPYC).", "Together these used 3.3 vCPU-hours."]}}